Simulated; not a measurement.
{"material": "β-Ga₂O₃/β-Al₀.₅In₀.₅GaO₃ on β-In₀.₂₅Ga₁.₇₅O₃(−201)", "family": "junctions of β-Ga₂O₃'s alloys", "design": {"substrate": "beta-In0.25Ga1.75O3", "face": "-201", "first": "beta-Ga2O3", "second": "beta-Al0.5In0.5GaO3"}, "junction": "β-Ga₂O₃/β-Al₀.₅In₀.₅GaO₃ on β-In₀.₂₅Ga₁.₇₅O₃(−201)", "structure": "β-gallia", "substrate": "β-In₀.₂₅Ga₁.₇₅O₃", "face": "(−201)", "method": {"program": "dft", "version": "0.2.0 for most permittivities and relaxations of superlattices", "settings": "PAW at 520 eV. Each layer is relaxed in r²SCAN as a strained bulk crystal. Its band edges are those of a dielectric-dependent hybrid, which is PBE0 with its share of exact exchange set once to the inverse of the layer's electronic permittivity in r²SCAN. r²SCAN adds the shifts from a finer k-mesh and from spin–orbit coupling. The potentials at the atoms of an r²SCAN superlattice line up the two layers, whose middles are held while the interfaces relax, and the barriers are the mean of its two interfaces'."}, "check_against_measurements": {"summary": "The barrier for electrons was compared with 10 measured junctions of β-(Al,Ga)₂O₃ on β-Ga₂O₃ (Bhuiyan et al., 2020, 2021 and 2023; Wakabayashi et al., 2018), each a valence offset from photoemission plus measured gaps, with up to 52% Al, which was rounded to eighths. Its mean error was 0.07 eV in a value and 0.12 eV in a change between two junctions, but nine of the ten come from one laboratory and are uncertain by 0.15 to 0.2 eV, and four are on (100), which isn't offered here since its calculated value depends by up to 0.2 eV on where the alloy's cell is cut. The barrier for holes, on which the type of alignment rests, failed its check, and the face's effect, alloys with In or more Al, other substrates and the gaps are unchecked.", "properties": {"barrier for electrons": {"bar": "met", "least_change_taken_as_resolved": "0.2 eV"}}, "failed": {"barrier for holes": "an error in a change of 0.133 eV, against a bar of 0.06 and 0.125 for predicting no change"}}, "warnings": "An alloy is one small ordered cell, the interfaces are undoped, and the atoms don't vibrate. Whether a layer could be grown, or would relax its strain, separate or take another structure, is untested.", "definitions": "The barrier for electrons is the second layer's conduction edge less the first's, and that for holes is the first's valence edge less the second's. Of the four methods, the last is the result, and the only one that the check against measurements speaks of. The substrate only sets the lattice in the plane. Strain is positive under tension, against a lattice that in an alloy is interpolated linearly between calculated ones.", "barriers_from_the_first_layer_into_the_second_eV": {"r²SCAN": {"electrons": 0.263, "holes": -0.408}, "HSE06": {"electrons": 0.205, "holes": -0.416}, "dielectric-dependent hybrid": {"electrons": 0.253, "holes": -0.325}, "that hybrid with spin–orbit coupling": {"electrons": 0.253, "holes": -0.325}}, "calculated_alignment": "staggered (type II)", "layers": [{"material": "β-Ga₂O₃", "is_an_ordered_model_of_an_alloy": false, "strains_along_the_cell_vectors_in_the_plane_percent": [1.76, 1.55], "principal_strains_in_the_plane_percent": [1.55, 1.76], "strain_along_the_growth_percent": -1.29, "mean_bonds_A": {"Ga–O": 2.013, "Ga–O in tetrahedra": 1.853}, "electronic_permittivity_r2scan": 3.81, "share_of_exact_exchange": 0.262, "orbitals_of_the_edges_r2scan": {"valence": {"O 2p": 0.985, "Ga 3d": 0.011}, "conduction": {"O 2s": 0.313, "O 2p": 0.01, "Ga 4s": 0.669, "Ga 4p": 0.008}}, "gap_eV": {"r²SCAN": 2.819, "HSE06": 3.961, "dielectric-dependent hybrid": 4.802, "that hybrid with spin–orbit coupling": 4.803}, "structure_before_relaxing_A": {"symbols": ["O", "O", "O", "O", "O", "O", "O", "O", "O", "O", "O", "O", "Ga", "Ga", "Ga", "Ga", "Ga", "Ga", "Ga", "Ga"], "cell": [[14.995654, 0.0, 0.0], [0.0, 3.086, 0.0], [3.393107, 0.0, 4.644828]], "positions": [[3.330552, 0.0, 1.007928], [10.828379, 1.543, 1.007928], [13.267854, 0.0, 1.021862], [5.770027, 1.543, 1.021862], [8.337018, 0.0, 1.230879], [15.834844, 1.543, 1.230879], [10.051743, 0.0, 3.413949], [2.553916, 1.543, 3.413949], [5.120906, 0.0, 3.622966], [12.618733, 1.543, 3.622966], [15.058208, 0.0, 3.636901], [7.560381, 1.543, 3.636901], [5.118881, 0.0, 0.027869], [12.616708, 1.543, 0.027869], [13.269879, 0.0, 4.616959], [5.772053, 1.543, 4.616959], [14.952391, 0.0, 1.788259], [7.454564, 1.543, 1.788259], [3.436369, 0.0, 2.856569], [10.934196, 1.543, 2.856569]]}, "structure_after_relaxing_A": {"symbols": ["O", "O", "O", "O", "O", "O", "O", "O", "O", "O", "O", "O", "Ga", "Ga", "Ga", "Ga", "Ga", "Ga", "Ga", "Ga"], "cell": [[14.995654, 0.0, 0.0], [0.0, 3.086, 0.0], [3.475483, 0.0, 4.630148]], "positions": [[3.365695, 0.0, 1.008698], [10.863522, 1.543, 1.008698], [13.313495, 0.0, 0.99753], [5.815668, 1.543, 0.99753], [8.360645, 0.0, 1.215823], [15.858472, 1.543, 1.215823], [10.110492, 0.0, 3.414325], [2.612665, 1.543, 3.414325], [5.157642, 0.0, 3.632618], [12.655469, 1.543, 3.632618], [15.105442, 0.0, 3.62145], [7.607615, 1.543, 3.62145], [5.119577, 0.0, 0.018166], [12.617404, 1.543, 0.018166], [13.351559, 0.0, 4.611982], [5.853733, 1.543, 4.611982], [14.993306, 0.0, 1.753354], [7.49548, 1.543, 1.753354], [3.47783, 0.0, 2.876794], [10.975657, 1.543, 2.876794]]}}, {"material": "β-Al₀.₅In₀.₅GaO₃", "is_an_ordered_model_of_an_alloy": true, "strains_along_the_cell_vectors_in_the_plane_percent": [-0.81, -0.45], "principal_strains_in_the_plane_percent": [-0.81, -0.45], "strain_along_the_growth_percent": 0.72, "mean_bonds_A": {"In–O": 2.139, "Al–O": 1.969, "Ga–O in tetrahedra": 1.847}, "electronic_permittivity_r2scan": 3.63, "share_of_exact_exchange": 0.276, "orbitals_of_the_edges_r2scan": {"valence": {"O 2p": 0.985, "Ga 3d": 0.01}, "conduction": {"O 2s": 0.279, "O 2p": 0.086, "In 5s": 0.23, "In 5p": 0.012, "Al 3s": 0.075, "Ga 4s": 0.309, "Ga 4p": 0.007}}, "gap_eV": {"r²SCAN": 2.674, "HSE06": 3.749, "dielectric-dependent hybrid": 4.729, "that hybrid with spin–orbit coupling": 4.731}, "structure_before_relaxing_A": {"symbols": ["O", "O", "O", "O", "O", "O", "O", "O", "O", "O", "O", "O", "In", "Al", "In", "Al", "Ga", "Ga", "Ga", "Ga"], "cell": [[14.995654, 0.0, 0.0], [0.0, 3.086, 0.0], [3.483535, 0.0, 4.7487]], "positions": [[3.350175, 0.0, 1.030468], [10.848002, 1.543, 1.030468], [13.287749, 0.0, 1.044714], [5.789922, 1.543, 1.044714], [8.360981, 0.0, 1.258406], [15.858808, 1.543, 1.258406], [10.118208, 0.0, 3.490295], [2.620381, 1.543, 3.490295], [5.19144, 0.0, 3.703986], [12.689267, 1.543, 3.703986], [15.129014, 0.0, 3.718232], [7.631187, 1.543, 3.718232], [5.119423, 0.0, 0.028492], [12.61725, 1.543, 0.028492], [13.359765, 0.0, 4.720208], [5.861939, 1.543, 4.720208], [14.987206, 0.0, 1.82825], [7.489379, 1.543, 1.82825], [3.491983, 0.0, 2.920451], [10.98981, 1.543, 2.920451]]}, "structure_after_relaxing_A": {"symbols": ["O", "O", "O", "O", "O", "O", "O", "O", "O", "O", "O", "O", "In", "Al", "In", "Al", "Ga", "Ga", "Ga", "Ga"], "cell": [[14.995654, 0.0, 0.0], [0.0, 3.086, 0.0], [3.497398, 0.0, 4.764645]], "positions": [[3.158529, -0.0, 1.078338], [11.095728, 1.543, 1.014073], [13.401578, 0.0, 0.920469], [5.757868, 1.543, 1.19452], [8.276349, -0.0, 1.360648], [15.849992, 1.543, 1.243355], [10.216703, 0.0, 3.403997], [2.64306, 1.543, 3.52129], [5.091474, -0.0, 3.844176], [12.735184, 1.543, 3.570125], [15.334523, 0.0, 3.686307], [7.397324, 1.543, 3.750572], [5.046999, -0.0, -0.003132], [12.768245, 1.543, -0.026806], [13.446053, 0.0, 4.767777], [5.724807, 1.543, 4.791451], [15.027382, 0.0, 1.821002], [7.412463, 1.543, 1.902515], [3.46567, -0.0, 2.943643], [11.080589, 1.543, 2.86213]]}}], "superlattice": {"thicknesses_A": {"β-Al₀.₅In₀.₅GaO₃": 14.3, "β-Ga₂O₃": 13.9}, "atoms_held": [1, 4, 7, 10, 13, 16, 19, 22, 25, 28, 31, 34, 37, 40, 43, 46, 49, 52, 55, 58, 61, 64, 67, 70, 73, 76, 79, 82, 85, 88, 91, 94, 97, 100, 103, 106, 109, 112, 115, 118], "structure_before_relaxing_A": {"symbols": ["O", "O", "O", "O", "O", "O", "O", "O", "O", "O", "O", "O", "O", "O", "O", "O", "O", "O", "O", "O", "O", "O", "O", "O", "O", "O", "O", "O", "O", "O", "O", "O", "O", "O", "O", "O", "In", "In", "In", "Al", "Al", "Al", "In", "In", "In", "Al", "Al", "Al", "Ga", "Ga", "Ga", "Ga", "Ga", "Ga", "Ga", "Ga", "Ga", "Ga", "Ga", "Ga", "O", "O", "O", "O", "O", "O", "O", "O", "O", "O", "O", "O", "O", "O", "O", "O", "O", "O", "O", "O", "O", "O", "O", "O", "O", "O", "O", "O", "O", "O", "O", "O", "O", "O", "O", "O", "Ga", "Ga", "Ga", "Ga", "Ga", "Ga", "Ga", "Ga", "Ga", "Ga", "Ga", "Ga", "Ga", "Ga", "Ga", "Ga", "Ga", "Ga", "Ga", "Ga", "Ga", "Ga", "Ga", "Ga"], "cell": [[14.995654, 0.0, 0.0], [0.0, 3.086, 0.0], [5.922989, 0.0, 28.184379]], "positions": [[3.158529, 0.0, 1.078338], [6.655927, 0.0, 5.842983], [10.153325, 0.0, 10.607628], [11.095728, 1.543, 1.014073], [14.593126, 1.543, 5.778718], [3.09487, 1.543, 10.543363], [13.401578, 0.0, 0.920469], [1.903322, 0.0, 5.685114], [5.40072, 0.0, 10.449759], [5.757868, 1.543, 1.19452], [9.255266, 1.543, 5.959165], [12.752664, 1.543, 10.72381], [8.276349, 0.0, 1.360648], [11.773747, 0.0, 6.125293], [15.271145, 0.0, 10.889938], [0.854338, 1.543, 1.243355], [4.351736, 1.543, 6.008], [7.849134, 1.543, 10.772645], [10.216703, 0.0, 3.403997], [13.714101, 0.0, 8.168642], [17.211499, 0.0, 12.933287], [2.64306, 1.543, 3.52129], [6.140458, 1.543, 8.285935], [9.637856, 1.543, 13.05058], [5.091474, 0.0, 3.844176], [8.588872, 0.0, 8.608821], [12.08627, 0.0, 13.373466], [12.735184, 1.543, 3.570125], [16.232582, 1.543, 8.33477], [4.734326, 1.543, 13.099415], [15.334523, 0.0, 3.686307], [3.836267, 0.0, 8.450952], [7.333665, 0.0, 13.215597], [7.397324, 1.543, 3.750572], [10.894722, 1.543, 8.515217], [14.39212, 1.543, 13.279862], [10.969988, 0.0, 28.181247], [8.544397, 0.0, 4.761513], [12.041795, 0.0, 9.526158], [18.691234, 1.543, 28.157573], [1.269989, 1.543, 4.737839], [4.767387, 1.543, 9.502484], [13.446053, 0.0, 4.767777], [16.943451, 0.0, 9.532422], [5.445195, 0.0, 14.297067], [5.724807, 1.543, 4.791451], [9.222205, 1.543, 9.556096], [12.719603, 1.543, 14.320741], [15.027382, 0.0, 1.821002], [3.529126, 0.0, 6.585647], [7.026524, 0.0, 11.350292], [7.412463, 1.543, 1.902515], [10.909861, 1.543, 6.66716], [14.407259, 1.543, 11.431805], [3.46567, 0.0, 2.943643], [6.963068, 0.0, 7.708288], [10.460466, 0.0, 12.472933], [11.080589, 1.543, 2.86213], [14.577987, 1.543, 7.626775], [3.079731, 1.543, 12.39142], [13.857889, 0.0, 15.302633], [17.333372, 0.0, 19.932781], [5.813201, 0.0, 24.562929], [6.360062, 1.543, 15.302633], [9.835545, 1.543, 19.932781], [13.311028, 1.543, 24.562929], [8.810035, 0.0, 15.291465], [12.285518, 0.0, 19.921613], [15.761001, 0.0, 24.551761], [16.307862, 1.543, 15.291465], [4.787691, 1.543, 19.921613], [8.263174, 1.543, 24.551761], [3.857185, 0.0, 15.509758], [7.332668, 0.0, 20.139906], [10.808151, 0.0, 24.770054], [11.355012, 1.543, 15.509758], [14.830495, 1.543, 20.139906], [18.305978, 1.543, 24.770054], [5.607032, 0.0, 17.70826], [9.082515, 0.0, 22.338408], [12.557998, 0.0, 26.968556], [13.104859, 1.543, 17.70826], [16.580342, 1.543, 22.338408], [20.055825, 1.543, 26.968556], [15.649836, 0.0, 17.926553], [19.125319, 0.0, 22.556701], [7.605148, 0.0, 27.186849], [8.152009, 1.543, 17.926553], [11.627492, 1.543, 22.556701], [15.102975, 1.543, 27.186849], [10.601982, 0.0, 17.915385], [14.077465, 0.0, 22.545533], [17.552948, 0.0, 27.175681], [18.099809, 1.543, 17.915385], [6.579638, 1.543, 22.545533], [10.055121, 1.543, 27.175681], [15.611771, 0.0, 14.312101], [4.0916, 0.0, 18.942249], [7.567083, 0.0, 23.572397], [8.113944, 1.543, 14.312101], [11.589427, 1.543, 18.942249], [15.06491, 1.543, 23.572397], [8.848099, 0.0, 18.905917], [12.323582, 0.0, 23.536065], [15.799065, 0.0, 28.166213], [16.345927, 1.543, 18.905917], [19.82141, 1.543, 23.536065], [8.301239, 1.543, 28.166213], [10.489846, 0.0, 16.047289], [13.965329, 0.0, 20.677437], [17.440812, 0.0, 25.307585], [17.987674, 1.543, 16.047289], [6.467503, 1.543, 20.677437], [9.942986, 1.543, 25.307585], [13.970024, 0.0, 17.170729], [17.445507, 0.0, 21.800877], [5.925336, 0.0, 26.431025], [6.472197, 1.543, 17.170729], [9.94768, 1.543, 21.800877], [13.423163, 1.543, 26.431025]]}, "structure_after_relaxing_A": {"symbols": ["O", "O", "O", "O", "O", "O", "O", "O", "O", "O", "O", "O", "O", "O", "O", "O", "O", "O", "O", "O", "O", "O", "O", "O", "O", "O", "O", "O", "O", "O", "O", "O", "O", "O", "O", "O", "In", "In", "In", "Al", "Al", "Al", "In", "In", "In", "Al", "Al", "Al", "Ga", "Ga", "Ga", "Ga", "Ga", "Ga", "Ga", "Ga", "Ga", "Ga", "Ga", "Ga", "O", "O", "O", "O", "O", "O", "O", "O", "O", "O", "O", "O", "O", "O", "O", "O", "O", "O", "O", "O", "O", "O", "O", "O", "O", "O", "O", "O", "O", "O", "O", "O", "O", "O", "O", "O", "Ga", "Ga", "Ga", "Ga", "Ga", "Ga", "Ga", "Ga", "Ga", "Ga", "Ga", "Ga", "Ga", "Ga", "Ga", "Ga", "Ga", "Ga", "Ga", "Ga", "Ga", "Ga", "Ga", "Ga"], "cell": [[14.995654, 0.0, 0.0], [0.0, 3.086, 0.0], [5.922989, 0.0, 28.184379]], "positions": [[3.233083, 0.0, 1.11469], [6.655927, 0.0, 5.842983], [10.157357, 0.0, 10.591871], [10.97449, 1.543, 0.992967], [14.593126, 1.543, 5.778718], [3.060084, 1.543, 10.584401], [13.327082, -0.0, 0.968162], [1.903322, 0.0, 5.685114], [5.389241, 0.0, 10.434067], [5.883451, 1.543, 1.192268], [9.255266, 1.543, 5.959165], [12.750017, 1.543, 10.750758], [8.465897, 0.0, 1.315249], [11.773747, 0.0, 6.125293], [15.241398, 0.0, 10.842629], [0.790555, 1.543, 1.274288], [4.351736, 1.543, 6.008], [7.851922, 1.543, 10.772173], [10.24645, -0.0, 3.451306], [13.714101, 0.0, 8.168642], [17.021951, -0.0, 12.978686], [2.640272, 1.543, 3.521762], [6.140458, 1.543, 8.285935], [9.701639, 1.543, 13.019647], [5.102953, -0.0, 3.859868], [8.588872, 0.0, 8.608821], [12.160766, 0.0, 13.325773], [12.737831, 1.543, 3.543177], [16.232582, 1.543, 8.33477], [4.608743, 1.543, 13.101667], [15.330491, -0.0, 3.702064], [3.836267, 0.0, 8.450952], [7.25911, -0.0, 13.179245], [7.43211, 1.543, 3.709534], [10.894722, 1.543, 8.515217], [14.513358, 1.543, 13.300968], [11.041512, 0.0, 28.20219], [8.544397, 0.0, 4.761513], [12.057616, 0.0, 9.527315], [18.591558, 1.543, 28.226915], [1.269989, 1.543, 4.737839], [4.752251, 1.543, 9.505858], [13.430232, -0.0, 4.76662], [16.943451, 0.0, 9.532422], [5.373671, -0.0, 14.276124], [5.739943, 1.543, 4.788077], [9.222205, 1.543, 9.556096], [12.819279, 1.543, 14.251399], [14.966051, -0.0, 1.857521], [3.529126, 0.0, 6.585647], [7.011368, 0.0, 11.310721], [7.569515, 1.543, 1.843478], [10.909861, 1.543, 6.66716], [14.425952, 1.543, 11.447098], [3.480826, -0.0, 2.983214], [6.963068, 0.0, 7.708288], [10.521797, 0.0, 12.436414], [11.061895, 1.543, 2.846837], [14.577987, 1.543, 7.626775], [2.922679, 1.543, 12.450457], [13.772008, -0.0, 15.26995], [17.333372, 0.0, 19.932781], [5.801797, -0.0, 24.578034], [6.492055, 1.543, 15.335752], [9.835545, 1.543, 19.932781], [13.330937, 1.543, 24.535494], [8.886383, 0.0, 15.240409], [12.285518, 0.0, 19.921613], [15.762153, -0.0, 24.57579], [16.198436, 1.543, 15.262095], [4.787691, 1.543, 19.921613], [8.24881, 1.543, 24.533756], [3.670363, -0.0, 15.550244], [7.332668, 0.0, 20.139906], [10.819509, -0.0, 24.797387], [11.418514, 1.543, 15.484254], [14.830495, 1.543, 20.139906], [18.295832, 1.543, 24.763353], [5.595674, 0.0, 17.680927], [9.082515, 0.0, 22.338408], [12.74482, 0.0, 26.92807], [13.115005, 1.543, 17.714961], [16.580342, 1.543, 22.338408], [19.992323, 1.543, 26.99406], [15.648684, 0.0, 17.902524], [19.125319, 0.0, 22.556701], [7.5288, -0.0, 27.237905], [8.166373, 1.543, 17.944558], [11.627492, 1.543, 22.556701], [15.212401, 1.543, 27.216219], [10.613386, 0.0, 17.90028], [14.077465, 0.0, 22.545533], [17.638829, 0.0, 27.208364], [18.0799, 1.543, 17.94282], [6.579638, 1.543, 22.545533], [9.923128, 1.543, 27.142562], [15.521106, -0.0, 14.283434], [4.0916, 0.0, 18.942249], [7.550104, -0.0, 23.570715], [8.221365, 1.543, 14.23738], [11.589427, 1.543, 18.942249], [15.077042, 1.543, 23.564682], [8.865079, 0.0, 18.907599], [12.323582, 0.0, 23.536065], [15.889731, 0.0, 28.19488], [16.333795, 1.543, 18.913632], [19.82141, 1.543, 23.536065], [8.193817, 1.543, 28.240934], [10.548567, 0.0, 16.017304], [13.965329, 0.0, 20.677437], [17.452636, -0.0, 25.343935], [17.832172, 1.543, 16.096482], [6.467503, 1.543, 20.677437], [9.91679, 1.543, 25.283319], [13.958201, 0.0, 17.134379], [17.445507, 0.0, 21.800877], [5.866616, -0.0, 26.46101], [6.498393, 1.543, 17.194995], [9.94768, 1.543, 21.800877], [13.578664, 1.543, 26.381832]]}}, "run_times": ["r²SCAN relaxation of a strained layer in the DFT code, 2 runs (20 atoms): 34 to 57 s each on 16 vCPUs (Intel Xeon).", "r²SCAN bands and permittivity of a strained layer in the DFT code, 2 runs (20 atoms): 84 to 109 s each on 16 vCPUs (Intel Xeon).", "r²SCAN, HSE06, dielectric-dependent hybrid and spin–orbit levels of a strained layer in the DFT code, 2 runs (20 atoms): 33 to 39 s each on 16 vCPUs (AMD EPYC).", "r²SCAN relaxation of the superlattice (120 atoms): 109 s on 16 vCPUs (Intel Xeon)."]}